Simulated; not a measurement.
{"formula": "Pd4PtCu7", "space_group": "P-3m1", "property": "plasma frequency and Fermi velocity", "method": {"name": "r²SCAN", "program": "The DFT code and BoltzTraP2 26.3.1", "known_error": "In our tests on 28 metals, its plasma frequencies missed the measured ones by 13% in the median and were mostly too high, most of all in the magnets Fe and FeSn, at 1.7 and 2.6 times the measured."}, "notes": ["BoltzTraP2 interpolated the bands from 362 irreducible k-points. The sums over the Fermi surface are at 300 K, without spin–orbit coupling. The plasma frequency is Drude's, unscreened. All electrons are taken to have one mean free path λ, which isn't calculated. Correlations that make electrons heavier are left out."], "values": {"plasma_frequency_eV": 6.4, "rms_fermi_velocity_1e5_m_per_s": 6.93, "resistivity_times_mean_free_path_1e-16_ohm_m2": 8.92, "lowest_plasma_frequency_eV": 5.0, "highest_plasma_frequency_eV": 7.0, "resistivity_times_mean_free_path_along_best_axis_1e-16_ohm_m2": 7.16, "resistivity_times_mean_free_path_along_worst_axis_1e-16_ohm_m2": 17.5}, "structure": {"cell": {"a": 2.689, "c": 25.167}, "sites": [["Pd", "2d", "1/3", "2/3", 0.1696], ["Pd", "2d", "1/3", "2/3", 0.4157], ["Pt", "1a", 0, 0, 0], ["Cu", "1b", 0, 0, 0.5], ["Cu", "2c", 0, 0, 0.254], ["Cu", "2d", "1/3", "2/3", 0.6687], ["Cu", "2d", "1/3", "2/3", 0.9146]], "relaxed_in": "r²SCAN", "starting_structure": "a calculated one from the Alexandria database"}, "ground_state": {"method": "r²SCAN", "program": "dft", "energy_above_hull_meV_per_atom": 56, "magnetic_order": "none"}, "notes_on_the_results": {"notes": ["The plasma frequency is 7.00 eV in the ab plane and 5.00 along c, with a root mean square of 6.40. On their own k-mesh, these sums have 0.43 states per eV and atom at the Fermi level.", "The resistivity times λ is 7.16 × 10⁻¹⁶ Ω m² in the ab plane and 17.5 along c, with a harmonic mean of 8.92."]}, "run_times": {"this_property": ["r²SCAN single point with band energies, 5 runs (12 atoms, 441 k-points): from 15 s (bands at 66 k-points) to 42 s (bands at 362 k-points) on 16 vCPUs (Intel Xeon), summing to 2.5 min.", "BoltzTraP2, band interpolation and Boltzmann transport, 3 runs (12 atoms, 17 bands): from 16 s (66 irreducible k-points) to 22 s (147 irreducible k-points) on 4 vCPUs (AMD EPYC), summing to 58 s.", "Together these used 44 vCPU-minutes."]}}